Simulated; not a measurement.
{"series": "Loss of OiPr from Al(OiPr)ₙCl₃₋ₙ as a radical, in the gas", "what_changes": "the number of OiPr ligands, n", "about": "These values are gathered from the members' own records, and the series may have further members that aren't given here. A pair of members is compared in the methods that have both. The methods disagree on it if two put it in opposite orders, each by more than any stated margin, and it's otherwise too close to tell if one is within that margin. Signs are counted likewise. A percentage is null where the mean size is within the margin. Agreement between methods doesn't show that they're right.", "quantities": [{"quantity": "the reaction's enthalpy at 298 K, in kJ/mol", "methods_and_checks": ["Single points, in Gaussian bases, on PBE0-D3(BJ) structures, with shared vibrational and spin–orbit terms. CCSD(T) is in a triple-zeta basis, with MP2's correction to quadruple zeta. A member may never have been made. The check that follows covers only the members that are marked as within it. On 36 measured main-group bond enthalpies (nearly all to H, halogens or alkyls, and none of them to Ga or In), ωB97M-V is off by a mean of 10 kJ/mol (3.1%), and passes the marks that were set beforehand."], "members": [{"member": "AlCl2(OiPr)", "ωB97M-V": 480.1, "PBE0-D3(BJ)": 449.6, "r²SCAN-D4": 448.8, "ωB97M(2)": 478.5, "CCSD(T)": 485.2}, {"member": "AlCl(OiPr)2", "ωB97M-V": 485.8, "PBE0-D3(BJ)": 452.4, "r²SCAN-D4": 451.9, "ωB97M(2)": 480.1, "CCSD(T)": 487.7}, {"member": "Al(OiPr)3", "ωB97M-V": 494.5, "PBE0-D3(BJ)": 459.5, "r²SCAN-D4": 458.1, "ωB97M(2)": 485.6, "CCSD(T)": 493.3}], "agreement": {"margin": 4.0, "all methods": {"on_each_member's_sign": {"agree": 3, "disagree": 0}, "on_each_pair's_order": {"agree": 2, "disagree": 0, "too_close_to_tell": 1}}, "PBE0-D3(BJ) against ωB97M-V": {"on_each_member's_sign": {"agree": 3, "disagree": 0}, "on_each_pair's_order": {"agree": 2, "disagree": 0, "too_close_to_tell": 1}, "mean_difference": -33.0, "mean_absolute_difference_as_percent_of_the_mean_size": 6.8, "mean_absolute_difference_in_changes_between_members_as_percent_of_their_mean_size": 31.3}, "r²SCAN-D4 against ωB97M-V": {"on_each_member's_sign": {"agree": 3, "disagree": 0}, "on_each_pair's_order": {"agree": 2, "disagree": 0, "too_close_to_tell": 1}, "mean_difference": -33.9, "mean_absolute_difference_as_percent_of_the_mean_size": 7.0, "mean_absolute_difference_in_changes_between_members_as_percent_of_their_mean_size": 35.4}, "ωB97M(2) against ωB97M-V": {"on_each_member's_sign": {"agree": 3, "disagree": 0}, "on_each_pair's_order": {"agree": 2, "disagree": 0, "too_close_to_tell": 1}, "mean_difference": -5.4, "mean_absolute_difference_as_percent_of_the_mean_size": 1.1, "mean_absolute_difference_in_changes_between_members_as_percent_of_their_mean_size": 50.7}, "CCSD(T) against ωB97M-V": {"on_each_member's_sign": {"agree": 3, "disagree": 0}, "on_each_pair's_order": {"agree": 2, "disagree": 0, "too_close_to_tell": 1}, "mean_difference": 1.93, "mean_absolute_difference_as_percent_of_the_mean_size": 0.6, "mean_absolute_difference_in_changes_between_members_as_percent_of_their_mean_size": 43.7}}}, {"quantity": "the length of the bond that breaks, in Å", "methods_and_checks": ["Relaxed in PBE0-D3(BJ), in the DFT code. On 33 measured gas-phase bond lengths, PBE0-D3(BJ) is off by a mean of 0.009 Å (0.5%), and passes the marks that were set beforehand."], "members": [{"member": "AlCl2(OiPr)", "PBE0-D3(BJ)": 1.663}, {"member": "AlCl(OiPr)2", "PBE0-D3(BJ)": 1.674}, {"member": "Al(OiPr)3", "PBE0-D3(BJ)": 1.684}]}]}